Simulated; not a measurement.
{"formula": "Cs2CrTe3O12", "space_group": "R-3m", "property": "electric field gradients and quadrupole couplings", "method": {"name": "r²SCAN", "program": "dft", "known_error": "In our tests on 74 crystals, none a known magnet or with a U, 83 quadrupole couplings lay typically 10% from the measured ones, but small ones can be far off, and in four salts with nearly degenerate d orbitals Fe's Mössbauer splittings were mostly 1.6 to 3 times too large."}, "notes": ["The gradients are for atoms at rest. Vzz is the tensor's principal value of largest size. A coupling is the size of eQVzz/h, for the isotope's tabulated quadrupole moment Q (Stone, IAEA, INDC(NDS)-0833, 2021). A site's number counts its element's sites in the structure's order.", "Spin–orbit coupling is left out, which can move the gradients at and beside Te. In our tests it moved some heavy elements' by next to nothing, and Bi's in Bi₂Se₃ by over half.", "The remaining notes are on the crystal's structure and ground state.", "r²SCAN can choose the wrong magnetic order, or give one to a crystal that really has none."], "caution": "The crystal's structure or ground state is in some doubt; see the notes after the results.", "structure": {"cell": {"a": 7.207, "c": 17.225}, "sites": [["Cs", "6c", 0, 0, 0.3708], ["Cr", "3a", 0, 0, 0], ["Te", "9d", 0.5, 0, 0.5], ["O", "18h", 0.127, 0.873, 0.9386], ["O", "18h", 0.1303, 0.8697, 0.1933]], "relaxed_in": "r²SCAN", "starting_structure": "a guess, made by putting other elements into another crystal's structure, and relaxing or resizing it with learned potentials"}, "values": {"sites": {"Cs": {"Vzz_1e21_V_per_m2": 0.94, "asymmetry": 0.05, "isotope": "133Cs", "quadrupole_coupling_size_MHz": 0.078, "highest_NQR_line_MHz": 0.017}, "Cr": {"Vzz_1e21_V_per_m2": -7.27, "asymmetry": 0.65, "isotope": "53Cr", "quadrupole_coupling_size_MHz": 26.4, "highest_NQR_line_MHz": 14.1}, "Te": {"Vzz_1e21_V_per_m2": -22.0, "asymmetry": 0.15}, "O1": {"Vzz_1e21_V_per_m2": 14.7, "asymmetry": 0.34, "Vzz_axis": "towards a neighbouring Te", "isotope": "17O", "quadrupole_coupling_size_MHz": 9.07, "highest_NQR_line_MHz": 2.66}, "O2": {"Vzz_1e21_V_per_m2": 14.4, "asymmetry": 0.5, "Vzz_axis": "at right angles to c", "isotope": "17O", "quadrupole_coupling_size_MHz": 8.88, "highest_NQR_line_MHz": 2.55}}}, "ground_state": {"method": "r²SCAN", "program": "dft", "energy_above_hull_meV_per_atom": 0, "magnetic_order": "antiferromagnetic"}, "notes_on_the_results": {"notes": ["By Löwdin's projections, O1's p orbital along the axis of Vzz holds 1.43 electrons, and the two across it 1.79 each on average; O2's p orbital along the axis of Vzz holds 1.45 electrons, and the two across it 1.80 each on average. These counts move charge from anions to cations, so they compare only between sites with like neighbours, and to about 0.03 electron. In our tests such counts followed large changes of a gradient, but not always those of about 10%.", "The gradients are those of the magnetic state, whose order, uneven filling of the orbitals or slight distortion can give a site a gradient or an asymmetry that the structure's symmetry forbids. Where it makes a site's atoms differ, the largest is given. Vzz runs from +13.2 to +14.7 at O1 and from −22.0 to −16.0 at Te. An NQR line leaves out the hyperfine field of that order, which would split it.", "The remaining notes are on the crystal's structure and ground state.", "In its magnetic order, a distortion strains the crystal by up to 0.4% and shifts atoms by up to 0.03 Å, which is averaged out in the structure that is given.", "Without a U, the gap in r²SCAN of a compound with moments on an open d shell can be several times too narrow."]}, "run_times": {"this_property": ["r²SCAN single point with electric field gradients (36 atoms, 81 k-points, spin-polarised): 61 s on 16 vCPUs (Intel Xeon).", "r²SCAN single point (36 atoms, 81 k-points, spin-polarised): 43 s on 16 vCPUs (AMD EPYC).", "Together these used 28 vCPU-minutes."]}}